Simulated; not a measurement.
{"formula": "Rb2Y2NpO6", "space_group": "C2/m", "property": "band gap", "method": {"name": "HSE06, without phonons or spin–orbit coupling", "program": "dft", "known_error": "We have no test on such magnets, and in our tests on four magnetic dioxides of actinides HSE06 missed the measured gap by 0.3 eV on average."}, "notes": ["Whether the gap is direct is judged in the zone of the magnetic cell, which is twice as large as the crystal's primitive cell and folds its bands.", "Spin–orbit coupling, which is left out, splits a partly filled f shell, and may change this gap markedly.", "The remaining notes are on the crystal's structure and ground state.", "A partly filled 5f shell has several states in r²SCAN, and a calculation can end in one that is up to 0.1 eV per atom above the lowest, with another gap and another ranking of the magnetic orders.", "The ground state's moments on neptunium are the spins alone, without the orbital moments that spin–orbit coupling brings. The real moments on neptunium, and their order, may be quite different, or they may vanish.", "r²SCAN puts the filled 5f levels of neptunium too high and the empty ones too low, so the real gap may be much wider than r²SCAN's, as it was by 1.5 to 2 eV in our tests of three dioxides.", "r²SCAN can choose the wrong magnetic order, or give one to a crystal that really has none."], "caution": "The crystal's structure or ground state is in some doubt; see the notes after the results.", "values": {"band_gap_eV": 3.59, "gap_type": "indirect, but nearly direct", "least_direct_gap_eV": 3.62, "band_gap_with_spin_orbit_eV": null}, "structure": {"cell": {"a": 6.033, "b": 10.434, "c": 6.925, "beta": 107.14}, "sites": [["Rb", "4g", 0, 0.1688, 0], ["Y", "4h", 0, 0.3344, 0.5], ["Np", "2c", 0, 0, 0.5], ["O", "4i", 0.2674, 0, 0.3352], ["O", "8j", 0.2171, 0.1676, 0.6652]], "relaxed_in": "r²SCAN", "starting_structure": "a calculated one from the Alexandria database"}, "ground_state": {"method": "r²SCAN", "program": "dft", "energy_above_hull_meV_per_atom": 29, "band_gap_eV": 1.61, "band_gap_with_spin_orbit_eV": 1.48, "magnetic_order": "antiferromagnetic", "kind_of_order_is_decided_in_this_method": false}, "notes_on_the_results": {"notes": ["HSE06 with spin–orbit coupling isn't set up here for magnets. The change that the coupling makes in r²SCAN would leave a gap of 3.46 eV, but what it does to this partly filled shell there needn't hold in HSE06.", "The remaining notes are on the crystal's structure and ground state.", "Its orders lie further apart than couplings of spins could put them, mostly by their fillings of the 5f orbitals, so the order is in doubt."]}, "run_times": {"this_property": ["HSE06 single point with band energies, 2 runs (22 atoms, 18 k-points, bands at 7 k-points, spin-polarised): 13 to 27 min each on 16 vCPUs (Intel Xeon).", "PBEsol+U single point, 2 runs (22 atoms, 8 k-points, spin-polarised): 69 s to 14 min each on 4 vCPUs (Intel Xeon).", "PBEsol+U search for the lowest filling of the orbitals (22 atoms, 8 k-points, spin-polarised, light settings): 13 min on 4 vCPUs (Intel Xeon).", "Together these used 13 vCPU-hours."]}}